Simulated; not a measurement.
{"formula": "CsCuUSe3", "space_group": "Cmcm", "property": "electronic permittivity and Born charges", "method": {"name": "HSE06 perturbation theory, with the ions held, on the structure from r²SCAN+rVV10, in its magnetic order", "program": "dft", "known_error": "In our tests of HSE06 on 15 magnetic insulators, beside four in which it gave no value or didn't finish, the electronic permittivity was typically 6% from the measured one, and no crystal's mean error was much over 10%, except in two compounds of Eu, whose values were 20 and 51% too high."}, "notes": ["The indices and the reflectance, at normal incidence, hold well below the gap and above the vibrations, and the polarisability is by Clausius and Mossotti's relation. A single permittivity is a mean over directions, and the single index and the reflectance follow from the mean electronic permittivity. The principal indices are listed lowest first, and the birefringence is their spread.", "Tensors have x along a and y in the plane of a and b, and a Born tensor is that of the atom at its site's listed position, with a row for each direction of the field. An element's sites are numbered in the structure's order.", "The structure's stability wasn't tested in HSE06.", "The values leave out spin–orbit coupling.", "The remaining notes are on the crystal's structure and ground state.", "A partly filled 5f shell has several states in r²SCAN, and a calculation can end in one that is up to 0.1 eV per atom above the lowest, with another gap and another ranking of the magnetic orders.", "The ground state's moments on uranium are the spins alone, without the orbital moments that spin–orbit coupling brings. The real moments on uranium, and their order, may be quite different, or they may vanish.", "r²SCAN puts the filled 5f levels of uranium too high and the empty ones too low, so the real gap may be much wider than r²SCAN's.", "With spin–orbit coupling a gap in r²SCAN+rVV10 is usually too narrow, so it needn't be nearer the real one than the gap without.", "r²SCAN+rVV10 can choose the wrong magnetic order, or give one to a crystal that really has none."], "caution": "Some of these results are doubtful; see the notes after them.", "structure": {"cell": {"a": 4.11, "b": 15.735, "c": 10.737}, "sites": [["Cs", "4c", 0, 0.259, 0.25], ["Cu", "4c", 0, 0.5358, 0.25], ["U", "4a", 0, 0, 0], ["Se", "4c", 0, 0.9456, 0.25], ["Se", "8f", 0, 0.3808, 0.5603]], "relaxed_in": "r²SCAN+rVV10", "starting_structure": "a measured one from the Crystallography Open Database"}, "values": {"electronic_permittivity": 5.88, "refractive_index": 2.43, "principal_refractive_indices": [2.082, 2.559, 2.6], "birefringence": 0.518, "reflectance_below_the_gap": 0.173, "electronic_polarisability_Å3_per_formula_unit": 25.7, "electronic_permittivity_tensor": [[6.55, 0, 0], [0, 4.33, 0], [0, 0, 6.76]], "born_charges_e": [{"site": "Cs", "mean": 1.47, "tensor": [[1.12, 0, 0], [0, 2.05, 0], [0, 0, 1.23]]}, {"site": "Cu", "mean": 0.3, "tensor": [[0.49, 0, 0], [0, 0.24, 0], [0, 0, 0.18]]}, {"site": "U", "mean": 4.67, "tensor": [[5.9, 0, 0], [0, 1.86, 0.28], [0, 0.04, 6.26]]}, {"site": "Se1", "mean": -2.21, "tensor": [[-1.28, 0, 0], [0, -0.92, 0], [0, 0, -4.42]]}, {"site": "Se2", "mean": -2.12, "tensor": [[-3.12, 0, 0], [0, -1.61, 0.17], [0, 0.41, -1.62]]}]}, "ground_state": {"method": "r²SCAN+rVV10", "program": "dft", "energy_above_hull_meV_per_atom": 0, "magnetic_order": "ferromagnetic", "kind_of_order_is_decided_in_this_method": false}, "notes_on_the_results": {"notes": ["The field's k-mesh was a little too coarse. So HSE06's response is corrected by half of the change that PBEsol+U shows from that mesh to a converged one, since HSE06's electronic permittivity changed by about that share in our tests. Uncorrected, the mean electronic permittivity is 5.79.", "Where the gap without exact exchange is narrow or closed, as it is here, HSE06's electronic permittivity can be far off.", "The remaining notes are on the crystal's structure and ground state.", "The magnetic order is undecided, since the lowest states are too close to rank with confidence."]}, "run_times": {"this_property": ["HSE06 single point (12 atoms, 24 k-points, spin-polarised): 12 min on 16 vCPUs (AMD EPYC).", "HSE06 DFPT permittivity and Born charges with their ground state (12 atoms, 24 k-points, spin-polarised): 30 min on 32 vCPUs (AMD EPYC).", "PBEsol+U single point, 5 runs (12 atoms, spin-polarised): from 26 s (20 k-points, light settings) to 2.5 min (48 k-points) on 4 vCPUs, summing to 6.5 min.", "PBEsol+U single point (12 atoms, 48 k-points, spin-polarised): 1.7 min on 16 vCPUs (AMD EPYC).", "PBEsol+U search for the lowest filling of the orbitals, 2 runs (12 atoms, 10 k-points, spin-polarised, light settings): 26 s to 5.4 min each on 4 vCPUs.", "PBEsol+U single point with band energies (12 atoms, 120 k-points, bands at 52 k-points, spin-polarised): 51 s on 16 vCPUs (Intel Xeon).", "PBEsol+U single point with band energies, 2 runs (12 atoms, 120 k-points, spin-polarised): 2.5 min (bands at 11 k-points) and 2.6 min (bands at 15 k-points) on 4 vCPUs (Intel Xeon).", "PBEsol+U DFPT permittivity and Born charges with their ground state (12 atoms, 24 k-points, spin-polarised): 3.4 min on 16 vCPUs (Intel Xeon).", "PBEsol+U DFPT permittivity and Born charges with their ground state (12 atoms, 80 k-points, 288-point k-mesh for the field's response in a reduced basis, spin-polarised): 9.3 min on 32 vCPUs (Intel Xeon).", "Together these used 27 vCPU-hours."]}}